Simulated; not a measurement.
{"title": "Ge (second layer) + Si (top layer) → Ge (top layer) + Si (second layer), on Cl-covered Si(001)-2×1, strained by +1.5% in its plane", "sort": "direct exchange between the top two layers", "process": "epitaxy on Si from the vapour, or its doping, pretreatment or contamination", "equation": "Ge (second layer) + Si (top layer) → Ge (top layer) + Si (second layer)", "surface": "Cl-covered Si(001)-2×1, strained by +1.5% in its plane: rows of dimers, eight to a cell. Each dangling bond bears Cl.", "series": [{"series": "direct exchange between the top two layers, as the cover changes (dopant: Ge; crystal: Si; face: (001)-2×1; strain: strained by +1.5% in its plane)", "what_changes": "the cover", "here": "Cl"}, {"series": "direct exchange between the top two layers, as the strain changes (dopant: Ge; crystal: Si; face: (001)-2×1; cover: Cl)", "what_changes": "the strain", "here": "strained by +1.5% in its plane"}, {"series": "direct exchange between the top two layers, as the dopant changes (crystal: Si; face: (001)-2×1; cover: Cl; strain: strained by +1.5% in its plane)", "what_changes": "the dopant", "here": "Ge"}], "method": {"slab": "The slab has 7 atomic layers, and was built, before its strain, at the bulk's r²SCAN+rVV10 lattice constants. Its lowest two layers are held, as is the underside's ending of H. The top's reconstruction and cover were chosen, and weren't tested against others. For this record DFT relaxed all but the 64 held atoms of the slab's 160 (GeSi₁₁₁H₃₂Cl₁₆), in a periodic cell of 15.61 by 15.61 Å at 90° (2.44 nm²) that is 25 Å high.", "dft": "Plane-wave PAW DFT in our DFT code, with a cutoff of 510 eV (around which the plane waves fade out), the single k-point (0.25, 0.25), Gaussian smearing of 0.02 eV and a dipole correction. Structures were converged on r²SCAN+rVV10's own forces, to 0.03 eV/Å unless a doubt says otherwise, by our optimiser, in which a learned potential only chooses the next point. Each energy is then a single point with a search for lower electronic states, magnetic ones included. The values in HSE06-D3(BJ), rev-vdW-DF2 and RPBE are such single points on r²SCAN+rVV10's structures, and not those methods' own minima or saddles. RPBE has no dispersion term, so can put a state that dispersion binds, as it does a large adsorbed molecule, far too high.", "search": "Paths were searched with the potential PET-MAD (PET-MAD-S 1.6, learned from r²SCAN without spin), with D3(BJ) added. It relaxed 32 chains of images to 2 given ends, and found 32 paths, repeats included. 4 of the lowest paths were then tried in DFT. The record gives one that runs downhill from the gas if there is one, and otherwise the lowest, preferring those without side reactions. Each saddle has a negative curvature in DFT, and was followed down on both sides. A lower path, or another reaction altogether, may exist.", "zero_point_terms": "They are harmonic, from the vibrations of 8 atoms at and around the reacting bonds, with all the others held. Each is for r²SCAN+rVV10's own states, and needn't suit a method whose value is between others.", "warnings": "The optimiser's points go through the program's interface for dynamics, which can warn of a trajectory's energy whenever the search jumps to an unrelated structure. A real change of electronic state at a given structure shows against its single point, and is then listed as a doubt."}, "known_errors": ["This sort of step hasn't been checked against measurements. Where 17 of our saddles' energies from the gas were set against experiments, mostly for small molecules on silicon and metals, r²SCAN+rVV10 was off by 0.38 eV on average (70% of their mean size), and too low in 16. On the same structures the error was 0.30 eV (55%) in rev-vdW-DF2, 0.28 eV (51%) in RPBE.", "In 94 random steps of this kind, a second search with two to four times the tries found a path more than 0.1 eV lower, or one with no barrier, in 6, where barriers averaged 1.0 eV. Six slower ones hadn't ended, and neither search can find a mechanism that wasn't among its routes.", "On our structures, mostly of non-metals, VASP's single points repeated 133 of r²SCAN+rVV10's barriers to 0.008 eV on average (1% of their mean size), and 159 reaction energies to 0.012 eV (1%). A finer k-mesh moved such values by under 0.01 eV on average (under 1%), and by 0.17 eV at most.", "Energies are electronic ones, extrapolated to no smearing, with no zero-point, thermal or entropy terms and no spin–orbit coupling. They hold for this slab and coverage, and the slab's size wasn't varied for this case."], "reacting_bonds": {"site_and_mechanism": "the two bonded atoms swap places directly, with no adatom or vacancy to help"}, "outcome": "4 saddles were found on the path.", "values": [{"quantity": "barrier", "definition": "The energy of saddle 3 less that of the surface before the step. It's the path's largest rise from a minimum to a later saddle.", "eV": {"r²SCAN+rVV10": 3.52, "HSE06-D3(BJ)": 3.45, "rev-vdW-DF2": 2.99, "RPBE": 3.32}, "agreement": "The slab's 3 methods with dispersion span 0.53 eV, or 15% of r²SCAN+rVV10's value.", "zero_point_term_to_add_eV": {"r²SCAN+rVV10": -0.05}}, {"quantity": "reverse barrier", "definition": "The energy of saddle 3 less that of the path's end. It's the largest such rise on the way back from the path's end.", "eV": {"r²SCAN+rVV10": 3.17, "HSE06-D3(BJ)": 3.12, "rev-vdW-DF2": 2.67, "RPBE": 3.04}, "agreement": "The slab's 3 methods with dispersion span 0.50 eV, or 16% of r²SCAN+rVV10's value.", "zero_point_term_to_add_eV": {"r²SCAN+rVV10": -0.05}}, {"quantity": "reaction energy", "definition": "The energy of the path's end less that of the surface before the step. It's negative where the step releases energy. The product is the minimum in which this path ends, and may not be the lowest.", "eV": {"r²SCAN+rVV10": 0.35, "HSE06-D3(BJ)": 0.33, "rev-vdW-DF2": 0.31, "RPBE": 0.29}, "agreement": "The slab's 3 methods with dispersion agree on the sign, and span 0.04 eV, or 11% of r²SCAN+rVV10's value. RPBE, without dispersion, has the same sign as r²SCAN+rVV10.", "zero_point_term_to_add_eV": {"r²SCAN+rVV10": 0.0}}], "rate_constants": {"about": "log₁₀ of rates in s⁻¹ over one saddle at one site, by harmonic transition-state theory. Each takes its method's energies, and r²SCAN+rVV10's quantum vibrations of the atoms that the zero-point terms cover, with those under 50 cm⁻¹ raised to that. The spread is that of the methods with dispersion. It isn't the whole error, since tunnelling, other paths, anharmonic motion and the other atoms' entropy are left out. None is given where a barrier is too low for the theory, or from a molecule that the method binds by under 3kT. They haven't been checked against measurements, and aren't rates of growth or etching.", "tables": [{"of": "From the surface before the step over saddle 3.", "rates": [{"celsius": 400, "log10_per_second": {"r²SCAN+rVV10": -12.5, "HSE06-D3(BJ)": -12.0, "rev-vdW-DF2": -8.5, "RPBE": -11.0}, "spread_in_decades": 4.0}, {"celsius": 600, "log10_per_second": {"r²SCAN+rVV10": -6.4, "HSE06-D3(BJ)": -6.1, "rev-vdW-DF2": -3.4, "RPBE": -5.3}, "spread_in_decades": 3.0}, {"celsius": 800, "log10_per_second": {"r²SCAN+rVV10": -2.7, "HSE06-D3(BJ)": -2.4, "rev-vdW-DF2": -0.2, "RPBE": -1.8}, "spread_in_decades": 2.5}, {"celsius": 1000, "log10_per_second": {"r²SCAN+rVV10": -0.1, "HSE06-D3(BJ)": 0.2, "rev-vdW-DF2": 2.0, "RPBE": 0.7}, "spread_in_decades": 2.1}]}, {"of": "Backwards from the path's end over saddle 3.", "rates": [{"celsius": 400, "log10_per_second": {"r²SCAN+rVV10": -10.0, "HSE06-D3(BJ)": -9.6, "rev-vdW-DF2": -6.3, "RPBE": -9.0}, "spread_in_decades": 3.7}, {"celsius": 600, "log10_per_second": {"r²SCAN+rVV10": -4.6, "HSE06-D3(BJ)": -4.3, "rev-vdW-DF2": -1.7, "RPBE": -3.8}, "spread_in_decades": 2.9}, {"celsius": 800, "log10_per_second": {"r²SCAN+rVV10": -1.2, "HSE06-D3(BJ)": -0.9, "rev-vdW-DF2": 1.1, "RPBE": -0.6}, "spread_in_decades": 2.3}, {"celsius": 1000, "log10_per_second": {"r²SCAN+rVV10": 1.2, "HSE06-D3(BJ)": 1.4, "rev-vdW-DF2": 3.1, "RPBE": 1.7}, "spread_in_decades": 1.9}]}]}, "notes": ["HSE06-D3(BJ)'s values are less sure, since the program warned of saddle 3 (dispersion reference change)."], "states": {"about": "All of these are r²SCAN+rVV10's, unless a key names another method. An atom's number is its place in the cell, and a bonded neighbour is any atom within about 1.3 times the sum of the covalent radii, which at a saddle can be a mere contact. Energies count from the surface before the step, with any arriving gas far away. An imaginary wavenumber is from DFT's curvature along a direction that the optimiser's model gave, so its size is a lower limit. Bader's charges are left out where their basins were doubtful, and on a slab with covalent bonds between like atoms, where their signs can mislead. Löwdin's are on another scale, and are too positive by the electrons that their orbitals miss, as their mean shows. A slab's gap and edges are those of the whole thin slab at its k-points, surface states and underside included, so they aren't the material's own. Those points omit Γ, so they can overstate even the slab's gap, and serve only to compare states. The dipole is the whole cell's, and is positive where its positive end is on top.", "in_order": [{"state": "the surface before the step", "is": "a minimum", "energy_eV": 0.0, "bonded_neighbours_Å": {"Si11": "Cl159 2.06, Si27 2.37, Si12 2.43, Ge23 2.41", "Ge23": "Si11 2.41, Si7 2.41, Si39 2.41, Si38 2.43"}, "loewdin_charges_e": {"Si11": 0.4, "Ge23": -0.12, "mean of all atoms": 0.04}, "gap_eV": {"r²SCAN+rVV10": 1.68, "HSE06-D3(BJ)": 2.15}, "band_edges_from_the_vacuum_eV": {"r²SCAN+rVV10": {"highest_filled": -6.39, "lowest_empty": -4.71}, "HSE06-D3(BJ)": {"highest_filled": -6.73, "lowest_empty": -4.58}}, "dipole_e_Å": -1.24}, {"state": "the path's start", "is": "a minimum", "energy_eV": 0.0}, {"state": "saddle 1", "is": "a saddle", "energy_eV": 3.08, "imaginary_wavenumber_per_cm": 144, "bonded_neighbours_Å": {"Si11": "Ge23 2.35, Si27 2.37, Si39 2.43, Cl159 2.40", "Ge23": "Si11 2.35, Si38 2.40, Si7 2.41"}, "loewdin_charges_e": {"Si11": 0.2, "Ge23": -0.16, "mean of all atoms": 0.04}, "gap_eV": {"r²SCAN+rVV10": 0.65, "HSE06-D3(BJ)": 0.92}, "dipole_e_Å": -1.1, "other_bonds_since_the_reactants": "Si11–Si39 and Si12–Cl159 formed, and Si11–Si12 and Ge23–Si39 parted"}, {"state": "intermediate 1", "is": "a minimum", "energy_eV": 2.37, "other_bonds_since_the_reactants": "Si11–Si38, Si11–Si39 and Si12–Cl159 formed, and Si11–Si12, Si11–Cl159 and Ge23–Si39 parted"}, {"state": "saddle 2", "is": "a saddle", "energy_eV": 2.47, "imaginary_wavenumber_per_cm": 41, "bonded_neighbours_Å": {"Si11": "Ge23 2.38, Si39 2.40, Si38 2.45, Si27 2.58", "Ge23": "Si11 2.38, Si7 2.48"}, "loewdin_charges_e": {"Si11": 0.05, "Ge23": 0.13, "mean of all atoms": 0.04}, "gap_eV": {"r²SCAN+rVV10": 1.34, "HSE06-D3(BJ)": 1.83}, "dipole_e_Å": -1.19, "other_bonds_since_the_reactants": "Si11–Si38, Si11–Si39 and Si12–Cl159 formed, and Si11–Si12, Si11–Cl159, Ge23–Si38 and Ge23–Si39 parted"}, {"state": "intermediate 2", "is": "a minimum", "energy_eV": 2.43, "other_bonds_since_the_reactants": "Si11–Si38, Si11–Si39 and Si12–Cl159 formed, and Si11–Si12, Si11–Cl159, Ge23–Si38 and Ge23–Si39 parted"}, {"state": "saddle 3", "is": "a saddle", "energy_eV": 3.52, "imaginary_wavenumber_per_cm": 200, "bonded_neighbours_Å": {"Si11": "Ge23 2.32, Si38 2.36, Si39 2.36, Si7 2.80", "Ge23": "Si11 2.32, Si7 2.87, Cl159 2.57"}, "loewdin_charges_e": {"Si11": 0.09, "Ge23": 0.32, "mean of all atoms": 0.04}, "gap_eV": {"r²SCAN+rVV10": 0.64, "HSE06-D3(BJ)": 1.02}, "dipole_e_Å": -1.07, "other_bonds_since_the_reactants": "Si7–Si11, Si11–Si38, Si11–Si39, Si12–Cl159 and Ge23–Cl159 formed, and Si11–Si12, Si11–Si27, Si11–Cl159, Ge23–Si38 and Ge23–Si39 parted"}, {"state": "intermediate 3", "is": "a minimum", "energy_eV": 1.03, "other_bonds_since_the_reactants": "Si7–Si11, Si11–Si38, Si11–Si39, Si12–Cl159, Ge23–Si27 and Ge23–Cl159 formed, and Si7–Ge23, Si11–Si12, Si11–Si27, Si11–Cl159, Ge23–Si38 and Ge23–Si39 parted"}, {"state": "saddle 4", "is": "a saddle", "energy_eV": 2.32, "imaginary_wavenumber_per_cm": 204, "bonded_neighbours_Å": {"Si11": "Si39 2.34, Si7 2.36, Si38 2.40, Ge23 2.41", "Ge23": "Cl159 2.31, Si27 2.41, Si11 2.41"}, "loewdin_charges_e": {"Si11": 0.05, "Ge23": 0.08, "mean of all atoms": 0.04}, "gap_eV": {"r²SCAN+rVV10": 1.03, "HSE06-D3(BJ)": 1.34}, "dipole_e_Å": -1.2, "other_bonds_since_the_reactants": "Si7–Si11, Si11–Si38, Si11–Si39, Si12–Cl159, Ge23–Si27 and Ge23–Cl159 formed, and Si7–Ge23, Si11–Si12, Si11–Si27, Si11–Cl159, Ge23–Si38 and Ge23–Si39 parted"}, {"state": "the path's end", "is": "a minimum", "energy_eV": 0.35, "bonded_neighbours_Å": {"Si11": "Si39 2.36, Si7 2.36, Si38 2.39, Ge23 2.41", "Ge23": "Cl159 2.17, Si11 2.41, Si27 2.41, Si12 2.47"}, "loewdin_charges_e": {"Si11": 0.02, "Ge23": 0.25, "mean of all atoms": 0.04}, "gap_eV": {"r²SCAN+rVV10": 1.68, "HSE06-D3(BJ)": 2.15}, "dipole_e_Å": -1.3, "other_bonds_since_the_reactants": "Si7–Si11, Si11–Si38, Si11–Si39, Si12–Ge23, Ge23–Si27 and Ge23–Cl159 formed, and Si7–Ge23, Si11–Si12, Si11–Si27, Si11–Cl159, Ge23–Si38 and Ge23–Si39 parted"}]}, "structures": {"about": "Positions in Å of the reacting groups and the atoms that hold them, with the vacuum along +z. The slab is periodic in its plane, so two bonded atoms may be printed a cell apart. The minima and saddles are r²SCAN+rVV10's.", "the path's start": "Si7 8.55 3.87 14.91; Si11 8.55 7.84 14.91; Si12 10.98 7.81 14.88; Ge23 7.89 5.85 13.71; Si27 7.91 9.76 13.69; Si38 5.82 5.85 12.44; Si39 9.77 5.85 12.20; Cl159 7.88 7.84 16.85", "saddle 1": "Si7 8.59 3.75 14.94; Si11 8.61 7.45 14.06; Si12 11.54 7.78 14.90; Ge23 7.18 5.61 14.35; Si27 7.91 9.66 13.56; Si38 5.79 5.80 12.40; Si39 9.77 6.07 12.43; Cl159 9.74 7.62 16.16", "saddle 2": "Si7 8.61 3.64 15.27; Si11 7.86 6.78 13.60; Si12 11.53 7.77 14.96; Ge23 7.20 5.65 15.58; Si27 7.86 9.36 13.50; Si38 5.88 5.95 12.42; Si39 9.70 5.99 12.28; Cl159 9.87 7.82 16.21", "saddle 3": "Si7 8.62 3.84 15.09; Si11 7.82 6.07 13.59; Si12 11.55 7.76 14.90; Ge23 7.64 6.42 15.87; Si27 7.86 9.56 13.77; Si38 5.82 5.84 12.36; Si39 9.75 5.89 12.24; Cl159 9.89 7.58 16.28", "saddle 4": "Si7 8.54 3.87 14.90; Si11 7.94 5.79 13.66; Si12 11.03 7.80 14.87; Ge23 7.92 7.80 14.98; Si27 7.94 9.82 13.66; Si38 5.86 5.84 12.45; Si39 9.74 5.84 12.18; Cl159 9.32 7.80 16.82", "the path's end": "Si7 8.54 3.88 14.88; Si11 7.90 5.81 13.68; Si12 11.02 7.80 14.89; Ge23 8.55 7.80 14.88; Si27 7.90 9.79 13.68; Si38 5.85 5.85 12.45; Si39 9.75 5.85 12.21; Cl159 7.83 7.80 16.92"}, "run_times": ["r²SCAN+rVV10 relaxation in our DFT code, with the learned potential PET-MAD choosing the steps, 4 runs (160 atoms): 81 to 92 s each on 16 vCPUs (AMD EPYC).", "r²SCAN+rVV10 single point in our DFT code, with a search for lower electronic states, 13 runs (160 atoms): 131 to 388 s each on 16 vCPUs (AMD EPYC).", "search for the step's paths with the learned potential PET-MAD and D3(BJ) (160 atoms): 3,973 s on 16 vCPUs (Intel Xeon).", "r²SCAN+rVV10 search for saddles and their ends in our DFT code, with the learned potential PET-MAD choosing the steps (160 atoms): 3,168 s on 16 vCPUs (AMD EPYC).", "rev-vdW-DF2 single point in our DFT code, with a search for lower electronic states (160 atoms): 190 s on 16 vCPUs (Intel Xeon).", "RPBE single point in our DFT code, with a search for lower electronic states (160 atoms): 77 s on 16 vCPUs (AMD EPYC).", "HSE06-D3(BJ) single point in our DFT code, with a search for lower electronic states (160 atoms): 29 s on one H200.", "rev-vdW-DF2 single points on 5 structures in our DFT code, with a search for lower electronic states (160 atoms): 659 s on 16 vCPUs (AMD EPYC).", "RPBE single points on 5 structures in our DFT code, with a search for lower electronic states (160 atoms): 664 s on 16 vCPUs (AMD EPYC).", "HSE06-D3(BJ) single points on 5 structures in our DFT code, with a search for lower electronic states (160 atoms): 113 s on one H200.", "r²SCAN+rVV10 force constants by finite differences in our DFT code, 6 runs (160 atoms): 774 to 2,659 s each on 16 vCPUs (AMD EPYC, Intel Xeon)."]}